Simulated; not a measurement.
{"material": "amorphous Sb₃₇Ge₁₀Te₅₃", "family": "selector and phase-change alloys", "design": {"base": "Te", "second": "Sb", "second_percent": 37, "third": "Ge", "third_percent": 10, "fourth": null, "fourth_percent": 0}, "nominal_atomic_percent": {"Ge": 10.0, "Sb": 37.0, "Te": 53.0}, "method": "One cell of this glass, which learned potentials quenched from the melt and DFT then relaxed. One cell's values scatter about the glass's. The melts were cooled under a load, which was chosen to bring six trial glasses near their measured densities. So fast a quench leaves more disorder than a real glass has, and the composition may really crystallise or unmix. VASP then calculated the cells in r²SCAN+rVV10 at one k-point, without spin. A cell counts as relaxed if no force is over 0.15 eV/Å. A learned potential proposes how the ions follow a strain or a field, and directions in which it slides are pinned. That can leave one cell's modulus a fifth too high. The moduli are Voigt's averages, an upper bound. Neighbours are counted within 0.4 Å of the sum of their covalent radii but not across four-membered rings, and their means are over the atoms. The mean bond length averages each kind of bond's median. The formation energy is from the elements' crystals and molecules, whose runs had their own cutoff and k-meshes, with no correction. The electrons' responses are plain r²SCAN's. The spectrum is of independent electrons on a finer mesh, with the empty bands raised by HSE06's shift. Tauc's line is fitted where α is 100,000 to 400,000 per cm. The index is at 1550 nm, from that spectrum alone. The index leaves out the defects' absorption, below the Tauc gap or under 0.25 eV in r²SCAN. A nearly gapless cell's index can be a fifth from the others'.", "check_against_measurements": {"summary": "Against measurements on chalcogenide films and glasses, this method's mean error, and its root-mean-square error in a change, were: density 3% low and 4% (32 cases, and 1 with no value); Young's modulus 14% low and 20% (32 cases); index 7% high and 11% (18 cases); dielectric constant κ 4% high and 24% (8 cases, and 2 with no value); Tauc gap 22% low and 29% (27 cases). Over amorphous materials of all sorts, they were 1% high and 2% for 50 bond lengths, and 1% high and 13% for 53 coordination numbers. Between like materials the Tauc gap did no better than predicting no change. There were too few cases to judge dielectric constant κ. No formation energy or thermal conductivity was compared.", "properties": {"density": {"bar": "met", "least_change_taken_as_resolved": "10%"}, "Young's modulus": {"bar": "missed, with an error in a change of 20%, against a bar of 13% and 44% for predicting no change", "least_change_taken_as_resolved": "22%"}, "refractive index": {"bar": "missed, with an error in a change of 11%, against a bar of 3.5% and 22% for predicting no change", "least_change_taken_as_resolved": "13%"}, "mean bond length": {"bar": "missed, with an error in a change of 2.7% among films, against a bar of 2% and 22% for predicting no change", "least_change_taken_as_resolved": "4%"}, "mean coordination number": {"bar": "missed, with an error in a change of 13% (15% among films), against a bar of 10% and 69% for predicting no change", "least_change_taken_as_resolved": "17%"}}, "failed": {"Tauc gap, between like materials": "an error in a change of 29%, against a bar of 9% and 24% for predicting no change"}}, "atoms_in_the_cell": {"Ge": 10, "Sb": 36, "Te": 52}, "density_g_per_cm3": 5.79, "youngs_modulus_gpa": 22.397, "mean_coordination": 2.714, "mean_bond_length_angstrom": 2.853, "formation_energy_ev_per_atom": 0.021, "bulk_modulus_gpa": 19.53, "shear_modulus_gpa": 8.556, "failures": [], "structure_from_the_learned_potential": {"cubic_cell_side_angstrom": 14.807, "positions_angstrom": {"Ge": [[11.969, 0.103, 1.689], [12.241, 0.981, 10.583], [3.278, 4.504, 1.858], [10.975, 2.447, 4.615], [2.812, 0.073, 9.051], [5.343, 8.062, 7.097], [2.89, 7.873, 3.273], [13.174, 1.385, 8.365], [5.968, 10.406, 0.929], [4.065, 2.425, 13.363]], "Sb": [[5.847, 2.754, 9.861], [12.315, 13.25, 13.153], [13.208, 5.952, 0.878], [0.089, 14.605, 4.2], [5.047, 14.475, 4.667], [6.513, 6.28, 1.571], [8.252, 1.184, 2.129], [2.456, 12.192, 2.137], [7.35, 11.026, 8.692], [11.64, 10.671, 2.939], [8.98, 1.965, 8.414], [0.682, 1.287, 0.35], [12.816, 8.106, 3.576], [9.446, 9.853, 4.693], [1.816, 5.703, 5.877], [9.255, 10.238, 11.542], [6.782, 12.14, 4.716], [11.136, 10.363, 6.976], [7.542, 6.731, 10.096], [8.237, 13.313, 13.527], [4.382, 4.43, 5.388], [1.961, 5.137, 9.567], [9.46, 5.217, 0.058], [13.127, 6.25, 11.59], [10.614, 6.172, 6.668], [10.257, 2.813, 10.941], [4.847, 9.69, 13.429], [7.459, 14.094, 9.452], [0.255, 10.637, 5.776], [14.218, 9.692, 14.75], [4.278, 14.516, 1.85], [1.521, 8.93, 11.36], [0.488, 0.047, 7.272], [2.406, 10.779, 9.173], [13.747, 3.979, 8.123], [7.876, 3.077, 13.557]], "Te": [[13.122, 2.146, 2.835], [13.118, 8.306, 6.417], [9.387, 3.813, 2.546], [5.978, 6.558, 4.361], [2.707, 8.425, 6.283], [5.5, 8.773, 9.775], [1.073, 5.555, 3.16], [14.807, 7.489, 9.445], [8.786, 12.811, 6.7], [6.284, 11.731, 12.069], [12.628, 4.516, 5.401], [2.814, 0.022, 13.792], [11.921, 4.238, 13.76], [11.155, 0.689, 6.949], [10.634, 0.652, 14.317], [7.887, 8.819, 1.585], [9.92, 7.102, 4.044], [11.812, 9.265, 10.56], [4.459, 10.412, 3.055], [4.844, 5.288, 8.038], [2.902, 12.961, 10.853], [0.459, 7.144, 14.03], [10.199, 14.192, 3.43], [6.371, 0.661, 11.831], [6.113, 4.802, 12.061], [12.76, 12.243, 5.089], [8.529, 4.259, 6.72], [10.759, 13.592, 10.605], [5.283, 0.329, 7.892], [5.217, 11.088, 6.839], [10.069, 11.147, 14.095], [6.938, 12.864, 1.209], [11.058, 5.264, 9.747], [1.319, 2.778, 6.92], [2.393, 10.99, 14.062], [8.337, 7.777, 12.586], [5.885, 2.895, 0.793], [14.646, 3.855, 11.198], [2.231, 12.769, 5.123], [7.056, 1.634, 4.644], [11.647, 8.276, 0.31], [3.933, 6.944, 0.63], [0.6, 9.463, 2.815], [2.139, 1.445, 2.913], [14.24, 0.368, 12.144], [14.627, 11.672, 8.448], [13.723, 10.726, 11.948], [3.081, 2.389, 10.569], [3.29, 6.58, 11.555], [9.019, 8.555, 8.046], [13.906, 13.221, 1.092], [1.89, 3.893, 14.417]]}}, "structure_relaxed_by_dft": {"cubic_cell_side_angstrom": 14.99, "positions_angstrom": {"Ge": [[12.095, 0.035, 1.658], [12.47, 0.98, 10.512], [3.383, 4.49, 1.84], [10.247, 3.036, 5.275], [2.866, 14.91, 9.113], [5.315, 7.85, 7.21], [2.901, 7.896, 3.263], [13.087, 1.543, 8.188], [6.072, 10.543, 1.011], [3.94, 2.054, 13.452]], "Sb": [[5.689, 2.616, 10.089], [12.557, 13.506, 13.183], [13.249, 6.006, 0.868], [14.971, 14.865, 4.055], [5.208, 14.786, 4.916], [6.625, 6.355, 1.64], [8.433, 1.374, 2.113], [2.677, 12.492, 2.451], [7.357, 10.932, 8.814], [12.048, 10.899, 2.898], [8.794, 1.987, 8.937], [0.727, 1.346, 0.526], [13.141, 8.272, 3.583], [9.671, 10.158, 4.447], [1.996, 5.619, 5.886], [9.373, 10.242, 11.59], [6.882, 12.386, 4.98], [11.138, 10.664, 6.919], [7.549, 6.571, 10.304], [8.279, 13.332, 13.78], [4.665, 4.563, 5.314], [1.717, 5.421, 9.884], [9.553, 5.371, 0.039], [13.077, 6.389, 11.612], [10.852, 6.485, 6.662], [10.508, 2.804, 11.106], [5.022, 9.689, 13.685], [7.871, 14.394, 9.96], [0.311, 10.912, 5.856], [14.438, 9.697, 14.979], [4.499, 14.745, 2.053], [1.385, 9.118, 11.563], [0.138, 0.15, 7.051], [2.509, 10.826, 9.379], [13.919, 4.087, 8.053], [8.022, 3.251, 13.608]], "Te": [[13.307, 1.992, 2.966], [13.256, 8.622, 6.412], [9.959, 3.807, 2.386], [6.02, 6.883, 4.418], [2.702, 8.353, 6.361], [5.572, 8.634, 9.877], [1.141, 5.564, 3.179], [14.833, 7.566, 9.474], [8.787, 12.989, 7.054], [6.296, 11.832, 12.329], [12.645, 4.546, 5.458], [2.623, 14.764, 14.154], [11.993, 4.386, 13.848], [10.811, 0.964, 7.074], [10.785, 0.588, 14.424], [7.995, 8.887, 1.48], [10.123, 7.38, 4.052], [11.925, 9.623, 10.424], [4.57, 10.49, 3.151], [4.961, 5.206, 8.073], [2.945, 13.057, 11.016], [0.356, 7.116, 14.271], [10.33, 14.229, 3.37], [6.422, 0.756, 12.168], [6.03, 4.962, 12.292], [13.002, 12.52, 5.109], [8.698, 4.612, 6.806], [11.133, 13.715, 10.494], [5.521, 0.254, 8.282], [5.275, 11.053, 6.912], [10.242, 11.28, 14.078], [7.203, 12.901, 1.378], [11.216, 5.192, 9.69], [1.313, 2.714, 6.992], [2.458, 10.749, 13.973], [8.661, 7.721, 12.64], [6.139, 2.966, 0.73], [14.722, 4.054, 11.446], [2.42, 12.989, 5.26], [7.35, 1.689, 4.713], [11.822, 8.424, 0.369], [4.044, 6.973, 0.674], [0.698, 9.578, 2.748], [2.267, 1.484, 3.023], [14.469, 0.429, 12.094], [14.97, 11.756, 8.522], [13.827, 10.796, 12.114], [2.906, 2.178, 10.796], [3.212, 6.763, 11.835], [9.176, 8.756, 8.162], [14.092, 13.461, 0.924], [2.02, 3.858, 14.582]]}}, "run_times": ["melt and quench on a learned NEP in LAMMPS, and an anneal on PET-MAD-S 1.6, 6 runs (98 to 102 atoms): 1,054 to 1,480 s each on 4 vCPUs (AMD EPYC).", "r²SCAN+rVV10 relaxation in VASP, 6 runs (98 to 102 atoms): 763 to 1,452 s each on 16 vCPUs (AMD EPYC, Intel Xeon).", "a step, with no result, 4 runs: 76 to 20,633 s each on 16 vCPUs (AMD EPYC, Intel Xeon).", "r²SCAN+rVV10 elastic constants in VASP, 6 runs (98 to 102 atoms): 1,196 to 2,153 s each on 16 vCPUs (AMD EPYC, Intel Xeon).", "HSE06 levels in VASP, 4 runs (98 to 102 atoms): 171 to 269 s each on 16 vCPUs (AMD EPYC).", "r²SCAN optical spectrum in VASP, 4 runs (98 to 102 atoms): 430 to 812 s each on 16 vCPUs (AMD EPYC, Intel Xeon)."]}